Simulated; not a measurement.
{"formula": "CaMg2Bi2", "space_group": "P-3m1", "property": "point defect", "of": {"defect": "Bi vacancy"}, "method": {"name": "HSE06 supercell at one k-point, with the atoms held where r²SCAN+rVV10 left them after a search in PBEsol, and corrected for its size", "program": "VASP 6.6.1, with our DFT code for the band gap and the permittivities, and pydefect 0.10.1 for the correction", "known_error": "Seven anion vacancies' levels were 0.5 eV from measured ones on average."}, "notes": ["Charges from +3 to −1 were calculated, in a supercell of 50 atoms whose images lie 11.2 Å apart. There, at one mean-value k-point, away from Γ, VASP relaxed 14 defect structures with PBEsol, and then, with r²SCAN+rVV10, the best at each charge that the defect held. A relaxation stops, often at its first step in the second functional, once it is predicted to gain under 4 meV more in the first or 8 meV in the second, and that gain is counted. One that runs out of steps may have up to 50 meV left. The size correction (after Kumagai and Oba) uses a static permittivity of 16.1 to 18.0 by axis.", "The remaining notes are on the crystal's structure and ground state.", "The ground state's two gaps alone don't show whether spin–orbit coupling has inverted the bands.", "Without spin–orbit coupling, the gap in r²SCAN+rVV10 of a compound of Pb, Bi or Po can be far wider than the real one, as it is in PbTe and Bi₂Te₃.", "With spin–orbit coupling a gap in r²SCAN+rVV10 is usually too narrow, unless the bands are inverted, so it needn't be nearer the real one than the gap without."], "caution": "Some of these results are doubtful; see the notes after them.", "values": {"host_band_gap_eV": 1.12, "stable_charges": [1, 0, -1], "transition_levels": [{"charges": "+1/0", "above_valence_band_eV": 0.8, "below_conduction_band_eV": 0.32}, {"charges": "0/-1", "above_valence_band_eV": 1.0, "below_conduction_band_eV": 0.11}]}, "structure": {"cell": {"a": 4.735, "c": 7.652}, "sites": [["Ca", "1a", 0, 0, 0], ["Mg", "2d", "1/3", "2/3", 0.3715], ["Bi", "2d", "1/3", "2/3", 0.7591]], "relaxed_in": "r²SCAN+rVV10", "starting_structure": "a measured one from the Crystallography Open Database"}, "ground_state": {"method": "r²SCAN+rVV10", "program": "our DFT code", "energy_above_hull_meV_per_atom": 0, "magnetic_order": "none"}, "notes_on_the_results": {"notes": ["VASP then ran HSE06 on four of the defect's structures and on the perfect cell, with the atoms held. Those are the states that were stable in r²SCAN or might become so, and the hybrid hasn't tested any other charge. The valence-band top is the perfect cell's highest level, moved by r²SCAN's step from its k-point to the true top, and the gap of 1.1 eV is HSE06's by our DFT code. These values leave out spin–orbit coupling, which narrows the ground state's gap by 0.58 eV.", "As the Fermi level rises through the gap, the defect's charge goes from +1 to 0, then −1. (+1/0) lies 0.80 eV above the valence-band top and 0.32 eV below the conduction-band bottom. (0/−1) lies 1.00 eV above the valence-band top and 0.11 eV below the conduction-band bottom.", "Counting from the valence-band top, the study from r²SCAN+rVV10's energies, in the same gap, has (+1/0) at 0.74 eV; (0/−1) at 1.10 eV.", "At a charge of +1, its 4 nearest Mg (at first 2.91 to 2.97 Å away) move about 0.15 Å inwards, and its 3 nearest Ca (at first 3.30 Å away) move about 0.15 Å outwards. At a charge of 0, with one unpaired electron and 46% of the atoms' spin on two Mg, one Ca and one Bi, its 4 nearest Mg (at first 2.91 to 2.97 Å away) move by up to 0.5 Å inwards, and its 3 nearest Ca (at first 3.30 Å away) move about 0.1 Å outwards. At a charge of −1, its 4 nearest Mg (at first 2.91 to 2.97 Å away) move by up to 0.1 Å outwards and 0.9 Å inwards, and its 3 nearest Ca (at first 3.30 Å away) move about 0.1 Å outwards.", "The charge 0 is stable by only 0.10 eV, which is within this method's error, so it may not be stable at all. The level (0/−1) lies so near the conduction-band bottom that the charge −1 may not be stable."]}, "run_times": {"this_property": ["Our DFT code, r²SCAN single point, 2 runs (5 atoms): 6 s (75 k-points) and 9 s (288 k-points) on 4 vCPUs (Intel Xeon).", "Our DFT code, r²SCAN single point with band energies, 3 runs (5 atoms): from 6 s (75 k-points, bands at 25 k-points) to 10 s (75 k-points, bands at 68 k-points) on 4 vCPUs, summing to 22 s.", "Our DFT code, HSE06 single point (5 atoms, 144 k-points): 21 s on 16 vCPUs (AMD EPYC).", "Our DFT code, r²SCAN DFPT Γ-point phonons, permittivity and Born charges with their ground state (5 atoms, 196 k-points, further k-points of its own for the field's response): 39 s on 16 vCPUs (AMD EPYC).", "pydefect, finite-size charge corrections, 18 runs: 2 to 3 s each on 4 vCPUs, summing to 38 s.", "Its runs, timed or not, include those on the perfect crystal, and the semilocal search for the defect's structures."]}}